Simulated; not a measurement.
{"formula": "K2ZnSnF6", "space_group": "R-3", "property": "Bader charges", "method": {"name": "r²SCAN, with Bader's analysis of the density", "program": "our DFT code", "known_error": "In our tests on over 100 crystals, our DFT code's and VASP's mean charges of an element differed by 0.01 e in the median, and by about 0.3 e at most, in perchlorates, where our DFT code's match a calculation with all the electrons."}, "notes": ["A Bader charge is not an oxidation state: in a salt it's usually smaller, and in an alloy it also counts how the atoms share the space.", "Our own script averages the atoms' charges, and gives any maximum of the density on a bond between two like atoms of a non-metal or metalloid to those atoms.", "The values leave out spin–orbit coupling.", "The remaining notes are on the crystal's structure and ground state.", "The gap of a halide in r²SCAN is typically 25 to 35% too narrow, by our tests."], "values": {"mean_charges_e": {"K": 0.9, "Zn": 1.5, "Sn": 1.65, "F": -0.82}, "mean_basin_volumes_Å3": {"K": 19.5, "Zn": 8.6, "Sn": 18.8, "F": 15.6}}, "structure": {"cell": {"a": 6.179, "c": 14.51}, "sites": [["K", "6c", 0, 0, 0.2433], ["Zn", "3a", 0, 0, 0], ["Sn", "3b", 0, 0, 0.5], ["F", "18f", 0.0314, 0.4474, 0.747]], "relaxed_in": "r²SCAN", "starting_structure": "a calculated one from the Alexandria database"}, "ground_state": {"method": "r²SCAN", "program": "our DFT code", "energy_above_hull_meV_per_atom": 99, "magnetic_order": "none"}, "run_times": {"this_property": ["Our DFT code, r²SCAN single point with Bader charges (10 atoms, 6×6×6 k-mesh): 16 s on 4 vCPUs (Intel Xeon)."]}}